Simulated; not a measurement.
{"material": "amorphous SiO₂/largely crystalline HfO₂ with an oxide layer of 50% La and 50% Nb, at 10.9×10¹⁴ cations/cm²", "family": "thinner and thicker dipole layers between amorphous silica and largely crystalline hafnia", "design": {"dopant": "La", "codopant": "Nb", "share": 50, "cations": 12}, "added_cations_1e14_per_cm2": {"La": 5.44, "Nb": 5.44}, "method": "Learned potentials made this structure. NEP89 quenched the two films, and PET-MAD relaxed them, and then, with every mass set to 25 u, melted the middle of the stack at 5000 K, held it at 3200 K for 4.5 ps, cooled it to 1400 K in 9 ps and then to 100 K, and relaxed it. r²SCAN at 500 eV (PAW, Γ point, dipole correction) then relaxed it for up to 12 steps, towards 0.12 eV/Å. Atoms tagged 0 stayed where the potentials put them, and those tagged 2 moved as one body. The undoped stacks' and crystalline oxides' values were calculated beforehand in the DFT code, with the same PAW files. A threshold shift is the vacuum step of a blank, which is the same stack with a layer of HfO₂, less this stack's. The blank's layer has as many cations as this one. What HSE06 adds to the blank is taken from a blank with eight. No cell was tested for whether bonds still join the silica to the hafnia.", "check_against_measurements": "At this dose the method failed its check. With La, Al and Y, mean shifts from the blank were 0.37 V off, where predicting no shift gives 0.29, though the three came out in the measured order. From the stack with no layer, which wasn't the check's zero, they were 0.20 V off. The measured values were interpolated or scaled from other doses, and the other elements and quantities are unchecked at this one. Measured with La alone, in other stacks: −55 mV for each 10¹⁴/cm² (Suarez-Segovia et al., IEEE Electron Device Letters), and −0.35 V from a cap of unknown dose (Sato et al., VLSI Symposium 2008). No measured shift was compared for Nb.", "limits": "There is no silicon channel, gate metal or fixed charge, and the layer was put at the interface by hand. The potentials have no explicit long-range electrostatics. PET-MAD's energies favour large dipoles more than r²SCAN's do, so it probably exaggerates differences between layers. The slab's free faces can set its gap. The melt's height is fixed by an assumed volume for each oxide, which the added thickness mostly repeats.", "note": "This is one small glass. Its step scatters from glass to glass by 0.6 to 1.2 V, depending on the layer, so only the mean of many is a prediction. A state's shares are as the DFT code divides it among the atoms, and another division would give other shares.", "zero_of_the_shifts": "The blank only adds HfO₂ to HfO₂, which should shift nothing, yet its vacuum step lies 0.41 ± 0.05 V from that of the stack with no layer, for an unknown cause. So the zero of these shifts is unsure by about that much, and those from the blank were mostly more negative than the measured ones.", "threshold_shift_of_all_cells_V": {"mean": -0.447, "standard_error": 0.075, "cells": 128, "mean_from_the_stack_with_no_layer": -0.037}, "r2SCAN": {"vacuum_step_hafnia_less_silica_eV": -1.738, "slab_gap_eV": 3.054, "highest_filled_state_shares": {"O": 0.94, "Si": 0.04, "Hf": 0.0, "Nb": 0.0, "La": 0.02}, "lowest_empty_state_shares": {"O": 0.33, "Si": 0.02, "Hf": 0.01, "Nb": 0.64, "La": 0.01}, "threshold_shift_V": 0.384, "largest_force_left_eV_per_angstrom": 0.048, "dopants": {"La": {"effective_coordination_number": 6.39, "oxygen_bond_angstrom": 2.471, "share_of_its_oxygens_on_Si": 0.37, "share_of_its_oxygens_on_Hf": 0.37}, "Nb": {"effective_coordination_number": 5.05, "oxygen_bond_angstrom": 1.939, "share_of_its_oxygens_on_Si": 0.31, "share_of_its_oxygens_on_Hf": 0.27}}, "Si_O_Si_bridges": 40, "oxygens_on_one_Si": 16, "O_O_bonds": 0}, "structure_from_the_learned_potentials": {"cell_angstrom": [10.5, 10.5, 31.0], "elements": "O O O O Si Si O Si Si Si Si O O Si O O O O Si O O O Si O O O Si Si O Si Si Si Si O O O O Si O O O Si O Si O O O O Si O O O O O O Si Si O Si O O O O O Si O O O O Si O O Hf O O O O O O O O O O O O O O Hf O Hf O Hf O O Hf O O O O O Hf Hf O Hf O O O O O Hf O Hf Hf Hf O Hf O Hf O Hf O O O O O O Hf Hf Hf O Hf O O O Hf Hf Hf O O O O Hf Hf O O O Nb Nb O La O O O O O Nb Nb O Nb La La La O O O Nb O O O O O La O O O O O O O La", "tags": "111001101011111101001001001001000101011101111011100000110100111010100101112111121122211222112212121121212222222112221212121211122212112121121112111111111111111111111111111111111111", "positions_angstrom": [[1.31, 3.446, 10.74], [0.878, 8.596, 11.841], [8.302, 3.534, 16.676], [1.158, 9.436, 7.231], [10.282, 9.322, 8.038], [7.608, 10.245, 12.034], [3.288, 7.91, 13.275], [3.871, 9.848, 6.546], [0.102, 5.509, 14.54], [7.702, 5.45, 6.497], [3.508, 0.363, 9.39], [4.545, 6.885, 11.102], [1.235, 6.133, 10.731], [6.218, 0.658, 14.631], [7.153, 8.886, 11.23], [1.898, 9.216, 15.185], [6.388, 6.367, 6.298], [2.118, 1.258, 9.541], [8.786, 3.986, 8.89], [4.925, 8.612, 6.376], [10.206, 4.661, 9.165], [4.45, 1.598, 8.867], [5.206, 7.167, 7.059], [4.622, 0.548, 14.495], [5.641, 7.363, 8.624], [8.546, 9.056, 5.458], [0.397, 6.884, 17.305], [4.771, 2.083, 7.354], [7.656, 3.997, 5.763], [1.162, 4.782, 9.825], [1.164, 9.407, 5.62], [3.706, 4.853, 7.954], [9.131, 0.048, 5.861], [4.826, 5.006, 9.186], [3.899, 6.18, 7.018], [8.063, 3.418, 10.179], [9.299, 10.493, 7.49], [7.809, 7.396, 11.432], [5.948, 3.472, 11.802], [7.89, 7.172, 13.052], [9.624, 7.906, 7.577], [0.048, 9.877, 11.203], [2.231, 10.315, 17.843], [7.35, 2.82, 11.483], [5.402, 6.807, 13.807], [0.422, 7.996, 5.212], [2.934, 2.002, 12.155], [9.209, 10.036, 12.07], [5.48, 6.346, 9.878], [3.931, 3.467, 7.122], [6.352, 2.299, 7.222], [4.395, 0.877, 6.311], [0.125, 0.099, 5.154], [2.744, 9.601, 5.361], [8.889, 1.806, 15.108], [1.832, 1.934, 10.983], [9.46, 7.758, 5.942], [3.778, 10.166, 10.799], [7.792, 2.586, 6.568], [8.871, 6.288, 5.721], [6.945, 6.297, 10.622], [8.42, 3.233, 12.707], [6.994, 10.226, 13.539], [8.246, 1.367, 5.579], [4.143, 6.704, 12.654], [8.867, 2.793, 7.779], [0.848, 0.734, 11.626], [2.251, 5.004, 8.653], [7.91, 5.144, 8.103], [0.335, 7.033, 11.712], [3.472, 9.816, 8.134], [10.409, 9.573, 9.63], [9.469, 4.248, 18.308], [4.602, 8.648, 16.978], [1.409, 9.385, 25.843], [5.67, 7.49, 19.947], [0.389, 9.374, 22.065], [3.037, 7.707, 20.192], [5.576, 5.909, 21.926], [6.651, 5.886, 25.846], [1.703, 6.342, 18.086], [3.225, 4.482, 19.927], [1.723, 7.634, 24.026], [9.467, 9.389, 25.793], [9.463, 5.894, 25.801], [5.58, 9.273, 21.877], [3.265, 0.327, 20.076], [5.504, 0.637, 25.414], [4.254, 4.144, 23.833], [8.096, 5.89, 24.324], [8.331, 0.423, 20.272], [4.391, 7.601, 21.672], [4.254, 0.637, 23.828], [6.979, 4.139, 24.03], [7.035, 5.89, 20.519], [6.978, 0.638, 24.03], [6.487, 2.269, 14.365], [4.21, 5.897, 25.791], [8.353, 5.84, 22.191], [8.204, 7.61, 20.338], [5.508, 4.138, 25.418], [4.361, 0.503, 21.722], [6.978, 7.638, 24.032], [4.295, 4.27, 21.655], [1.727, 0.637, 24.026], [9.506, 0.638, 23.84], [9.465, 2.388, 25.795], [6.652, 9.388, 25.846], [1.724, 4.14, 24.02], [2.842, 9.386, 24.31], [4.21, 9.389, 25.783], [9.776, 0.625, 21.694], [1.728, 9.352, 20.524], [0.261, 0.636, 25.421], [9.505, 4.14, 23.841], [5.503, 7.638, 25.418], [6.774, 5.764, 18.465], [0.262, 4.137, 25.422], [0.542, 0.411, 20.071], [0.259, 7.635, 25.424], [8.359, 9.351, 22.223], [1.408, 5.883, 25.844], [0.332, 2.438, 21.727], [1.408, 2.39, 25.837], [8.394, 4.297, 20.108], [6.502, 2.072, 18.145], [7.351, 2.28, 20.128], [2.844, 5.888, 24.313], [8.094, 9.388, 24.322], [4.211, 2.389, 25.782], [9.784, 4.17, 21.718], [6.652, 2.388, 25.842], [9.744, 0.429, 17.016], [0.399, 5.901, 21.859], [8.096, 2.388, 24.32], [9.711, 7.637, 21.738], [2.843, 2.39, 24.308], [5.866, 0.898, 20.482], [3.488, 2.397, 22.03], [9.506, 7.635, 23.84], [3.038, 5.904, 22.107], [1.752, 6.053, 20.22], [7.083, 9.352, 20.524], [4.253, 7.636, 23.83], [6.549, 4.662, 14.862], [3.213, 2.442, 17.669], [8.255, 1.546, 17.015], [7.078, 6.444, 14.595], [6.58, 9.316, 18.503], [4.393, 3.321, 13.422], [3.451, 5.323, 13.005], [0.757, 4.058, 14.779], [9.55, 6.118, 17.692], [0.5, 7.743, 20.112], [9.368, 7.204, 11.021], [5.94, 7.536, 17.869], [8.127, 3.382, 14.556], [5.862, 3.81, 20.41], [1.02, 10.115, 16.549], [4.713, 0.297, 17.911], [4.953, 4.132, 17.935], [3.206, 7.174, 15.639], [3.42, 4.125, 15.688], [8.962, 5.319, 14.688], [0.326, 6.305, 13.153], [1.944, 3.07, 16.175], [1.674, 1.37, 15.51], [7.283, 1.177, 11.363], [0.402, 4.411, 19.852], [7.056, 7.398, 16.165], [8.254, 2.421, 22.059], [1.739, 2.332, 19.664], [4.6, 6.243, 17.254], [8.944, 2.261, 18.736], [6.791, 0.429, 16.148], [0.731, 6.496, 15.692], [0.655, 3.377, 17.519], [3.055, 9.369, 22.186], [0.252, 8.48, 17.245], [2.951, 10.16, 12.987]]}, "structure_after_r2SCAN": {"cell_angstrom": [10.5, 10.5, 31.0], "elements": "O O O O Si Si O Si Si Si Si O O Si O O O O Si O O O Si O O O Si Si O Si Si Si Si O O O O Si O O O Si O Si O O O O Si O O O O O O Si Si O Si O O O O O Si O O O O Si O O Hf O O O O O O O O O O O O O O Hf O Hf O Hf O O Hf O O O O O Hf Hf O Hf O O O O O Hf O Hf Hf Hf O Hf O Hf O Hf O O O O O O Hf Hf Hf O Hf O O O Hf Hf Hf O O O O Hf Hf O O O Nb Nb O La O O O O O Nb Nb O Nb La La La O O O Nb O O O O O La O O O O O O O La", "tags": "111001101011111101001001001001000101011101111011100000110100111010100101112111121122211222112212121121212222222112221212121211122212112121121112111111111111111111111111111111111111", "positions_angstrom": [[1.281, 3.442, 10.726], [0.704, 8.543, 11.871], [8.032, 3.191, 16.43], [1.158, 9.436, 7.231], [10.282, 9.322, 8.038], [7.423, 10.128, 11.792], [3.33, 7.942, 13.163], [3.871, 9.848, 6.546], [-0.071, 5.153, 14.266], [7.702, 5.45, 6.497], [3.486, 0.37, 9.39], [4.408, 6.772, 10.968], [1.255, 6.158, 10.663], [5.953, 0.405, 14.461], [7.093, 8.73, 11.02], [1.494, 8.759, 14.903], [6.388, 6.367, 6.298], [2.082, 1.26, 9.515], [8.786, 3.986, 8.89], [4.925, 8.612, 6.376], [10.198, 4.662, 9.167], [4.45, 1.598, 8.867], [5.206, 7.167, 7.059], [4.36, 0.27, 14.607], [5.641, 7.363, 8.624], [8.546, 9.056, 5.458], [0.084, 6.47, 17.06], [4.771, 2.083, 7.354], [7.656, 3.997, 5.763], [1.157, 4.779, 9.805], [1.164, 9.407, 5.62], [3.706, 4.853, 7.954], [9.131, 0.048, 5.861], [4.858, 4.947, 9.135], [3.899, 6.18, 7.018], [8.038, 3.402, 10.146], [9.299, 10.493, 7.49], [7.786, 7.288, 11.348], [5.818, 3.244, 11.61], [7.962, 7.134, 12.968], [9.624, 7.906, 7.577], [-0.102, 9.834, 11.197], [1.953, 9.694, 17.569], [7.226, 2.614, 11.276], [5.479, 6.748, 13.502], [0.422, 7.996, 5.212], [2.758, 1.939, 12.185], [9.027, 9.988, 12.014], [5.462, 6.293, 9.827], [3.931, 3.467, 7.122], [6.352, 2.299, 7.222], [4.395, 0.877, 6.311], [0.125, 0.099, 5.154], [2.744, 9.601, 5.361], [8.622, 1.46, 14.87], [1.718, 1.894, 10.954], [9.46, 7.758, 5.942], [3.688, 10.186, 10.816], [7.792, 2.586, 6.568], [8.871, 6.288, 5.721], [6.868, 6.154, 10.65], [8.247, 2.842, 12.569], [6.614, 10.133, 13.199], [8.246, 1.367, 5.579], [4.121, 6.715, 12.54], [8.867, 2.793, 7.779], [0.684, 0.713, 11.558], [2.251, 5.004, 8.653], [7.91, 5.144, 8.103], [0.25, 6.962, 11.621], [3.472, 9.816, 8.134], [10.364, 9.523, 9.63], [9.214, 3.836, 18.041], [4.394, 8.216, 16.538], [1.078, 8.955, 25.514], [5.343, 7.028, 19.645], [0.072, 8.956, 21.714], [2.726, 7.281, 19.87], [5.255, 5.485, 21.636], [6.321, 5.457, 25.516], [1.386, 5.934, 17.838], [2.948, 4.066, 19.605], [1.393, 7.205, 23.697], [9.136, 8.96, 25.464], [9.132, 5.464, 25.471], [5.248, 8.841, 21.557], [2.983, -0.098, 19.738], [5.173, 0.207, 25.085], [3.923, 3.714, 23.504], [7.765, 5.46, 23.995], [8.039, -0.004, 19.929], [4.072, 7.176, 21.35], [3.923, 0.207, 23.499], [6.648, 3.709, 23.701], [6.716, 5.466, 20.223], [6.648, 0.208, 23.7], [6.182, 2.036, 14.3], [3.879, 5.467, 25.462], [8.028, 5.414, 21.871], [7.871, 7.204, 20.026], [5.177, 3.709, 25.088], [4.041, 0.077, 21.395], [6.647, 7.209, 23.703], [3.993, 3.848, 21.34], [1.396, 0.207, 23.697], [9.175, 0.209, 23.51], [9.135, 1.958, 25.466], [6.322, 8.959, 25.517], [1.393, 3.711, 23.691], [2.511, 8.956, 23.981], [3.88, 8.96, 25.454], [9.472, 0.204, 21.362], [1.425, 8.934, 20.162], [-0.07, 0.207, 25.092], [9.174, 3.711, 23.512], [5.172, 7.208, 25.089], [6.474, 5.346, 18.153], [-0.069, 3.708, 25.092], [0.251, 0.012, 19.749], [-0.072, 7.206, 25.095], [8.041, 8.943, 21.903], [1.077, 5.454, 25.515], [0.019, 2.013, 21.436], [1.078, 1.961, 25.508], [8.094, 3.893, 19.797], [6.224, 1.665, 17.842], [7.056, 1.866, 19.816], [2.513, 5.458, 23.983], [7.763, 8.959, 23.993], [3.88, 1.959, 25.453], [9.471, 3.748, 21.41], [6.322, 1.958, 25.512], [9.466, 0.024, 16.769], [0.072, 5.49, 21.56], [7.765, 1.958, 23.991], [9.39, 7.228, 21.406], [2.512, 1.96, 23.979], [5.606, 0.515, 20.275], [3.155, 1.974, 21.687], [9.175, 7.206, 23.511], [2.712, 5.469, 21.783], [1.444, 5.629, 19.936], [6.758, 8.965, 20.226], [3.922, 7.207, 23.501], [6.356, 4.475, 14.529], [2.906, 1.978, 17.373], [8.009, 1.156, 16.74], [7.044, 6.236, 14.377], [6.172, 8.909, 18.245], [4.275, 3.312, 13.232], [3.362, 5.418, 13.115], [0.593, 3.702, 14.457], [9.24, 5.691, 17.41], [0.184, 7.312, 19.798], [9.319, 7.098, 10.86], [5.643, 7.104, 17.585], [7.874, 3.089, 14.375], [5.569, 3.398, 20.114], [0.692, 9.639, 16.297], [4.4, -0.144, 17.418], [4.643, 3.71, 17.668], [2.922, 6.744, 15.346], [3.188, 3.715, 15.468], [8.793, 4.98, 14.4], [0.208, 6.07, 12.968], [1.691, 2.626, 15.886], [1.403, 0.912, 15.238], [7.154, 1.0, 10.987], [0.129, 3.97, 19.579], [6.911, 7.059, 16.005], [7.952, 2.002, 21.74], [1.486, 1.914, 19.412], [4.254, 5.855, 17.058], [8.689, 1.863, 18.46], [6.628, -0.016, 15.884], [0.483, 6.094, 15.476], [0.391, 2.979, 17.184], [2.721, 8.946, 21.852], [-0.142, 8.057, 16.996], [2.704, 10.093, 13.002]]}, "run_times": ["melt and quench of 2 cells with the learned potential PET-MAD, 64 runs (180 atoms): 2,250 to 5,180 s each on 4 vCPUs (AMD EPYC, Intel Xeon).", "r²SCAN relaxation, 128 runs (180 atoms): 137 to 967 s each on 16 vCPUs (AMD EPYC, Intel Xeon).", "HSE06 single point, 4 runs (180 atoms): 591 to 1,078 s each on 16 vCPUs (AMD EPYC, Intel Xeon)."]}